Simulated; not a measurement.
{"formula": "YSc2MgRh4", "space_group": "R-3m", "property": "optical response and colour of a metal", "method": {"name": "r²SCAN", "program": "dft", "known_error": "In our tests on 21 metals, its reflectance near 633 nm missed the measured one by 4 percentage points in the median, but by 19 to 28 in copper, TiN and AuAl₂, and in an earlier test by 38 in VN."}, "notes": ["The spectrum is that of independent particles, without local fields or spin–orbit coupling. The free electrons' damping isn't calculated, but taken as 0.1 eV. The transitions between bands are smeared by 0.1 eV, and their lifetimes, which would smooth peaks and dips, are left out.", "A reflectance is a flat surface's at normal incidence, and the colour is that of its mirror reflection in daylight. They and ε are means over polarisations. The film is free-standing and has that mean ε, and the sunlight is AM1.5G. The sphere is far smaller than the wavelength, and a value for a range is a mean over photon energy.", "The lowest plasmon is taken as the first energy at which ε₁ rises through zero with an ε₂ under 2, or under 5 if that zero is sharp. The strongest peak of energy loss can lie far higher. Over 8 eV ε₁ often grazes zero, so the plasmon can be many eV wide, and another zero could have counted. Its energy hasn't been tested against measurement."], "values": {"unscreened_plasma_energy_of_free_electrons_eV": 4.85, "least_unscreened_plasma_energy_over_polarisations_eV": 4.78, "polarisation_of_plasmon_and_onset": "none, as they are those of the mean ε", "lowest_plasmon_eV": 11.4, "interband_onset_eV": null, "reflectance_percent": {"450 nm": 35, "550 nm": 47, "633 nm": 58, "650 nm": 60}, "permittivity_at_633_nm": {"ε1": -6.0, "ε2": 12}, "interband_ε2": {"0.5 eV": 46, "0.75 eV": 56, "1 eV": 51, "1.25 eV": 31, "1.5 eV": 19, "2 eV": 11, "3 eV": 9.1, "5 eV": 12}, "plasmonic_quality_−ε1/ε2_at_633_nm": 0.51, "colour_CIELAB": {"L*": 75, "a*": 5, "b*": 14, "C*": 15}, "sunlight_absorbed_by_an_opaque_piece_percent": 40, "daylight_through_a_10_nm_film_percent": 40, "width_of_hyperbolic_range_eV": 0.0, "absorption_of_a_small_sphere_in_water_um2_per_um3": {"400 to 700 nm": 22, "700 to 1350 nm": 4.9}, "mean_interband_ε2_from_800_to_2500_nm": 41}, "structure": {"cell": {"a": 4.569, "c": 22.461}, "sites": [["Y", "3a", 0, 0, 0], ["Sc", "6c", 0, 0, 0.2434], ["Mg", "3b", 0, 0, 0.5], ["Rh", "6c", 0, 0, 0.126], ["Rh", "6c", 0, 0, 0.3779]], "relaxed_in": "r²SCAN", "starting_structure": "a calculated one from the Alexandria database"}, "ground_state": {"method": "r²SCAN", "program": "dft", "energy_above_hull_meV_per_atom": 27, "magnetic_order": "none"}, "notes_on_the_results": {"notes": ["The free electrons' plasma energy is 4.85 eV (4.8 across c and 5.0 along c). The mean ε₁ first rises through zero at 2.49 eV, but with an ε₂ of 8.7 that is too damped to count as a plasmon. The lowest zero that is sharp, or has little loss, is the plasmon at 11.40 eV.", "Up to 8 eV, the mean ε₂ of the transitions between bands has local peaks of 55 at 0.8 eV and 16 at 4.5 eV. It is already over 1 at 0.3 eV, the lowest energy that is looked at, so no onset is given. A clear window, in which it stays under 1 just above the plasmon, is looked for only where the plasmon lies under 5 eV.", "At 633 nm, depending on the polarisation, it reflects 59% across c and 56% along c, a contrast of 2 points by the unrounded values.", "Between 0.5 and 5 eV, a small sphere of it in water absorbs with its most prominent peak at 2.42 eV, where its cross-section for each volume is 26 μm² per μm³ and ε is −0.30 + 8.4i for the polarisation that absorbs most. By 5 eV that cross-section has risen further, to 45. The sphere's plasmon needs ε₁ near −3.5 and a small ε₂.", "From 4.47 eV to 4.58 eV, ε₁ is negative for one polarisation and positive for another, and that is the widest of several such stretches. But to count as hyperbolic it has to be larger in size than ε₂ in both, and no such range is 0.05 eV wide. Within that stretch it comes nearest at 4.51 eV, where ε is −0.92 + 16i across c and 0.97 + 16i along c."]}, "run_times": {"this_property": ["r²SCAN single point with independent-particle optics (8 atoms, 500 k-points, 133 bands, k·p interpolation between the k-points): 82 s on 4 vCPUs (AMD EPYC)."]}}